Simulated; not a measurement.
{"formula": "CeMo6S8", "space_group": "R-3", "property": "electric field gradients and quadrupole couplings", "method": {"name": "r²SCAN", "program": "dft", "known_error": "In our tests on 74 crystals, none a known magnet or with a U, 83 quadrupole couplings lay typically 10% from the measured ones, but small ones can be far off, and in four salts with nearly degenerate d orbitals Fe's Mössbauer splittings were mostly 1.6 to 3 times too large."}, "notes": ["The gradients are for atoms at rest. Vzz is the tensor's principal value of largest size. A coupling is the size of eQVzz/h, for the isotope's tabulated quadrupole moment Q (Stone, IAEA, INDC(NDS)-0833, 2021). A site's number counts its element's sites in the structure's order.", "Spin–orbit coupling is left out, which can move the gradients at and beside Ce. In our tests it moved some heavy elements' by next to nothing, and Bi's in Bi₂Se₃ by over half.", "The remaining notes are on the crystal's structure and ground state.", "r²SCAN leaves the 4f electron of trivalent Ce at the Fermi level, which can make an insulator a metal. A partly filled 4f shell has several states in r²SCAN, and a calculation can end in one that is up to 0.1 eV per atom above the lowest.", "r²SCAN can give a metal moments that are too large, or that the real one lacks, and can choose the wrong order."], "caution": "Some of these results are doubtful; see the notes after them.", "structure": {"cell": {"a": 9.174, "c": 11.482}, "sites": [["Ce", "3a", 0, 0, 0], ["Mo", "18f", 0.0159, 0.1742, 0.4038], ["S", "6c", 0, 0, 0.2428], ["S", "18f", 0.002, 0.3765, 0.2507]], "relaxed_in": "r²SCAN", "starting_structure": "a calculated one from the Materials Project"}, "values": {"sites": {"Ce": {"Vzz_1e21_V_per_m2": null}, "Mo": {"Vzz_1e21_V_per_m2": 3.22, "asymmetry": 0.98, "isotope": "95Mo", "quadrupole_coupling_size_MHz": 1.71, "highest_NQR_line_MHz": 0.454}, "S1": {"Vzz_1e21_V_per_m2": 0.88, "asymmetry": 0.29, "Vzz_axis": "along c", "isotope": "33S", "quadrupole_coupling_size_MHz": 1.47, "highest_NQR_line_MHz": 0.746}, "S2": {"Vzz_1e21_V_per_m2": -3.55, "asymmetry": 0.38, "isotope": "33S", "quadrupole_coupling_size_MHz": 5.95, "highest_NQR_line_MHz": 3.04}}}, "ground_state": {"method": "r²SCAN", "program": "dft", "energy_above_hull_meV_per_atom": 0, "magnetic_order": "antiferromagnetic", "kind_of_order_is_decided_in_this_method": false}, "notes_on_the_results": {"notes": ["In 10²¹ V/m², Vzz comes out as −14.3 (asymmetry 0.02) at Ce. That isn't given as a value, since the f shell may be partly filled, and this calculation can't be relied on for which of its orbitals are filled.", "At Mo, a coarser mesh of k-points may change the gradient by up to a quarter, or by 0.04 × 10²¹ V/m² where it is small.", "The gradients are those of the magnetic state, whose order, uneven filling of the orbitals or slight distortion can give a site a gradient or an asymmetry that the structure's symmetry forbids. Where it makes a site's atoms differ, the largest is given. Vzz runs from −3.20 to +3.22 at Mo. An NQR line leaves out the hyperfine field of that order, which would split it.", "Where the asymmetry is near 1, Vzz's sign and axis say little.", "The remaining notes are on the crystal's structure and ground state.", "The magnetic order is undecided, since the lowest states are too close to rank with confidence.", "The ground state's Fermi level lies about 0.2 eV below a gap of about 0.4 eV, with 2 holes between them for every 30 atoms."]}, "run_times": {"this_property": ["r²SCAN single point with electric field gradients, 2 runs (30 atoms, 180 k-points, spin-polarised): 14 to 19 min each on 32 vCPUs (AMD EPYC).", "r²SCAN single point with electric field gradients (30 atoms, 100 k-points, spin-polarised): 26 min on 16 vCPUs (AMD EPYC).", "r²SCAN single point with electric field gradients, with its SCF unconverged (30 atoms, 180 k-points, spin-polarised): 8.7 min on 16 vCPUs (AMD EPYC).", "r²SCAN single point (30 atoms, 160 k-points, spin-polarised): 21 min on 32 vCPUs (Intel Xeon).", "Together these used 38 vCPU-hours."]}}